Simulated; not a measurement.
{"formula": "Sn2P2Se6", "space_group": "P2_1/c", "property": "point defect", "of": {"defect": "I on Se's site", "site": ["Se", "4e", 0.1048, 0.1881, 0.9412]}, "method": {"name": "HSE06 supercell at one k-point, with the atoms held where r²SCAN+rVV10 left them after a search in PBEsol, and corrected for its size", "program": "VASP 6.6.1, with our DFT code for the band gap and the permittivities, and pydefect 0.10.1 for the correction"}, "notes": ["Charges from +1 to −1 were calculated, in a supercell of 60 atoms whose images lie 10.3 Å apart. There, at one mean-value k-point, away from Γ, VASP relaxed 13 defect structures with PBEsol, and then, with r²SCAN+rVV10, the best at each charge that the defect held. A relaxation stops, often at its first step in the second functional, once it is predicted to gain under 4 meV more in the first or 8 meV in the second, and that gain is counted. One that runs out of steps may have up to 50 meV left. The size correction (after Kumagai and Oba) uses a static permittivity of 29 to 60 by axis. Of three sites it is on the one that is lowest at a charge of +1, by 0.01 and 0.10 eV in PBEsol. Its other charges were started only there, and on another site its levels may differ.", "Only the nearest neighbours are listed, so longer bonds may be left out.", "The remaining notes are on the crystal's structure and ground state.", "The gap in r²SCAN+rVV10 is typically 20 to 30% too narrow, by our tests."], "caution": "Some of these results are doubtful; see the notes after them.", "structure": {"cell": {"a": 6.852, "b": 7.673, "c": 11.909, "beta": 124.36}, "sites": [["Sn", "4e", 0.2482, 0.128, 0.2891], ["P", "4e", 0.1224, 0.6062, 0.0673], ["Se", "4e", 0.1048, 0.1881, 0.9412], ["Se", "4e", 0.2912, 0.6985, 0.9646], ["Se", "4e", 0.3783, 0.0065, 0.7669]], "relaxed_in": "r²SCAN+rVV10", "starting_structure": "a measured one from the Crystallography Open Database"}, "values": {"host_band_gap_eV": 1.71, "stable_charges": [1, -1], "transition_levels": [{"charges": "+1/-1", "above_valence_band_eV": 1.18, "below_conduction_band_eV": 0.54}]}, "ground_state": {"method": "r²SCAN+rVV10", "program": "our DFT code", "energy_above_hull_meV_per_atom": 12, "magnetic_order": "none"}, "notes_on_the_results": {"notes": ["VASP then ran HSE06 on four of the defect's structures and on the perfect cell, with the atoms held. Those are the states that were stable in r²SCAN or might become so, and the hybrid hasn't tested any other charge. The valence-band top is the perfect cell's highest level, moved by r²SCAN's step from its k-point to the true top, and the gap of 1.7 eV is HSE06's by our DFT code. These values leave out spin–orbit coupling, which narrows the ground state's gap by 0.03 eV.", "As the Fermi level rises through the gap, the defect's charge goes from +1 to −1. (+1/−1) lies 1.18 eV above the valence-band top and 0.54 eV below the conduction-band bottom. It takes more than one electron at once (negative U), and there the charge 0 lies 0.29 eV higher.", "Counting from the valence-band top, the study from r²SCAN+rVV10's energies, in the same gap, has (+1/−1) at 1.08 eV.", "At a charge of +1, it has 1 P at 2.46 Å, where Se had 1 P at 2.18 Å. At a charge of −1, it has 3 Sn at 2.94 to 3.37 Å and 1 Se at 3.48 Å, where Se had 1 P at 2.18 Å, 2 Sn at 2.87 to 3.43 Å and 1 Se at 3.60 Å (of which 1 P is now 3.86 Å away), and one P atom has moved 1.5 Å away from the defect's site.", "Another form of this crystal is 2 meV per atom lower, so this one may be unstable to a distortion that this supercell can't hold."], "on_the_method": {"known_error": "Twenty donors' levels were 0.13 eV from measured ones on average, but the eight deeper than 0.1 eV were 0.3 off and the worst 1.2."}}, "run_times": {"this_property": ["Our DFT code, r²SCAN single point (20 atoms, 24 k-points): 20 s on 4 vCPUs (AMD EPYC).", "Our DFT code, r²SCAN single point (20 atoms, 72 k-points): 13 s on 16 vCPUs (AMD EPYC).", "Our DFT code, r²SCAN single point with band energies, 3 runs (20 atoms, 24 k-points): from 14 s (bands at 44 k-points) to 22 s (bands at 71 k-points) on 16 vCPUs (AMD EPYC), summing to 52 s.", "Our DFT code, HSE06 single point with band energies (20 atoms, 36 k-points, bands at 6 k-points): 5.8 min on 32 vCPUs (AMD EPYC).", "Our DFT code, r²SCAN single point with band energies (20 atoms, 36 k-points, bands at 4 k-points): 24 s on 4 vCPUs (AMD EPYC).", "Our DFT code, r²SCAN DFPT Γ-point phonons, permittivity and Born charges with their ground state (20 atoms, 36 k-points, further k-points of its own for the field's response): 3.4 min on 16 vCPUs (AMD EPYC).", "Our DFT code, r²SCAN DFPT Γ-point phonons with their ground state (20 atoms, 120 k-points): 3.2 min on 16 vCPUs (AMD EPYC).", "pydefect, finite-size charge corrections, 32 runs: 2 to 5 s each on 4 vCPUs, summing to 94 s.", "Its runs, timed or not, include those on the perfect crystal, and the semilocal search for the defect's structures."]}}